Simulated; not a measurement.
{"formula": "TeO2", "space_group": "P4_12_12", "property": "a dopant's or impurity's charge states, levels and formation energy", "of": {"defect": "interstitial Ni"}, "series": ["Guests between the atoms in TeO2 (P4_12_12)", "Ni between the atoms in different crystals"], "results": {"r²SCAN": {"method": {"name": "r²SCAN supercell at one k-point, searched from several starting structures in PBEsol, corrected for its size, and set against HSE06's band edges, with the energies of the states that are stable or nearly so from a larger supercell of 96 atoms", "program": "VASP 6.6.1 for the supercells and the alignment of the band edges, and our DFT code for the host's permittivities, gap in HSE06 and competing phases, with our own scripts for the search, the relaxations and the size correction", "known_error": "As it's run here, against 10 measured levels of interstitials (all in Si or Ge), this method was 0.08 eV off on average, or 7% of the gap (18% at worst), where guessing mid-gap is 27% off. Any that it didn't find in the gap (2) count as at its edge. That passed our mark. The tests of the method as it's run here weren't blind: the calculation, and our rules for which values count, were refined after results on those cases had been seen, though nothing was fitted to them. Formation energies were checked only for 8 interstitial 3d metals in Si, and were 0.43 eV (16%) from measured ones on average, and mostly too low.", "formation_energies": "They are VASP's, all lowered by 0.13 eV, which is our DFT code's difference from it on single points at a charge of +2, each with its own elements. That is because VASP's PAW files here are lighter. At a charge of −3 the shifted energy still lies about 0.17 eV below our DFT code's."}, "values": {"host_band_gap_in_HSE06_eV": 4.17, "stable_charges": null, "transition_levels": [{"charges": "+4/+3", "above_valence_band_eV": 0.06, "below_conduction_band_eV": 4.1}, {"charges": "+3/+2", "above_valence_band_eV": 0.42, "below_conduction_band_eV": 3.75}, {"charges": "+2/+1", "above_valence_band_eV": 2.34, "below_conduction_band_eV": 1.83}, {"charges": "+1/0", "above_valence_band_eV": 2.46, "below_conduction_band_eV": 1.7}, {"charges": "0/-2", "above_valence_band_eV": null, "below_conduction_band_eV": null}, {"charges": "-2/-3", "above_valence_band_eV": null, "below_conduction_band_eV": null}], "formation_energy_with_fermi_level_at_valence_band_top_eV": {"+4": -2.62, "+3": -2.55, "+2": -2.14, "+1": 0.2, "0": 2.67, "-1": 5.93, "-2": null, "-3": 12.41}, "formation_energy_with_fermi_level_in_mid_gap_eV": 2.03, "growth_for_these_energies": {"favours_the_defect": "most", "chemical_potentials_from_elements_at_0_K_eV": {"Ni": -1.09}, "in_equilibrium_with": ["elemental Te", "solid Ni₂Te₃O₈ from the Materials Project"]}, "unpaired_electrons": {"+4": 0, "+3": 1, "+2": 2, "+1": 1, "0": 2, "-2": 0, "-3": 1}, "capture_of_a_carrier": {"charge_before": 1, "captures": "hole", "zero_phonon_line_eV": 2.34, "relaxation_energy_eV": 1.04, "mean_phonon_energy_meV": 36, "huang_rhys_factor": 28.6, "classical_barrier_to_nonradiative_capture_eV": 0.4, "emission_peak_if_radiative_eV": 1.3, "emission_width_at_300_K_eV": 0.59}}, "bader_charges": {"method": "Bader's partition of r²SCAN's density in our DFT code, on VASP's structures and spins, in units of e. They are usually much smaller than formal charges.", "by_the_cell's_charge": {"+4": {"guest": 1.4, "nearest_neighbours": [{"element": "O", "count": 5, "mean_charge": -1.05, "in_the_perfect_crystal": -1.24}]}, "+3": {"guest": 1.35, "nearest_neighbours": [{"element": "O", "count": 5, "mean_charge": -1.12, "in_the_perfect_crystal": -1.24}]}, "+2": {"guest": 1.23, "nearest_neighbours": [{"element": "O", "count": 5, "mean_charge": -1.2, "in_the_perfect_crystal": -1.24}]}, "+1": {"guest": 0.8, "nearest_neighbours": [{"element": "O", "count": 4, "mean_charge": -1.21, "in_the_perfect_crystal": -1.24}]}, "0": {"guest": 1.06, "nearest_neighbours": [{"element": "O", "count": 4, "mean_charge": -1.23, "in_the_perfect_crystal": -1.24}]}, "−3": {"guest": 0.26, "nearest_neighbours": [{"element": "O", "count": 1, "mean_charge": -1.2, "in_the_perfect_crystal": -1.24}]}}}, "second_code": {"method": "Our DFT code repeated the stable states in r²SCAN as single points on VASP's structures and spins, with its own PAW files and its own energies of the elements. It then searched each for a lower electronic state, with the spin free and the atoms held. The structures, the band edges, any change in a larger supercell and any hydrogen-like estimate are taken from the first calculation, so those aren't checked.", "levels_above_valence_band": {"(+4/+3)": {"VASP_eV": 0.06, "dft_eV": 0.08, "difference_as_percent_of_the_gap": 0.5}, "(+3/+2)": {"VASP_eV": 0.42, "dft_eV": 0.46, "difference_as_percent_of_the_gap": 1.0}, "(+2/+1)": {"VASP_eV": 2.34, "dft_eV": 2.44, "difference_as_percent_of_the_gap": 2.4}, "(+1/0)": {"VASP_eV": 2.46, "dft_eV": 2.44, "difference_as_percent_of_the_gap": -0.6}}, "formation_energy_from_the_elements_in_mid_gap": {"VASP_eV": 1.07, "dft_eV": 0.94, "difference_as_percent": -12.5}, "search_by_charge": {"+4": "It found no state more than 0.05 eV lower.", "+3": "It found no state more than 0.05 eV lower.", "+2": "It found no state more than 0.05 eV lower.", "+1": "It found no state more than 0.05 eV lower.", "0": "It found no state more than 0.05 eV lower.", "−3": "It found no state more than 0.05 eV lower."}}, "g0w0": {"method": "Our DFT code ran G₀W₀ from r²SCAN, without spin–orbit coupling, on the host's own cell, with a k-mesh of 3×3×2, and on the defect's closed shells, with the supercell's 48 sites and one k-point. A closed shell's quasiparticle gives the level with the atoms held, and our own code corrects that for the cell's size, taking its charge as a point. VASP's energy of the relaxation that follows is added where an electron leaves, and subtracted where one arrives. A level that takes several electrons at once is the mean of its steps. These levels weren't converged in the cell's size or checked against measurements, and a d or f level can depend strongly on the functional from which G₀W₀ starts.", "host's_gap_eV": 4.62, "levels": {"(+4/+3)": {"r²SCAN's_level_as_percent_of_HSE06's_gap": 1, "doubt": "Our DFT code warned of this quasiparticle, or it mixes several of r²SCAN's orbitals.", "G₀W₀'s_level_above_its_valence_band_eV": 0.1, "as_percent_of_its_gap": 2, "steps": [{"from_charge": 4, "to_charge": 3, "G₀W₀'s_level_with_the_atoms_held_eV": 0.75, "r²SCAN's_relaxation_energy_eV": 0.54, "change_in_a_larger_supercell_eV": -0.1}]}}}}, "HSE06": {"method": {"name": "HSE06 supercell at one k-point, with the atoms relaxed from where r²SCAN left them after a search in PBEsol, and also from where the other hybrid did, and corrected for its size, with r²SCAN's changes of energy in a larger supercell of 96 atoms", "program": "Our DFT code, after the semilocal runs in VASP 6.6.1, with our own scripts for the search, the relaxations and the size correction", "known_error": "As it's run here, against 9 measured levels of interstitials (all in Si or Ge), this method was 0.13 eV off on average, or 12% of the gap (28% at worst), where guessing mid-gap is 26% off. Any that it didn't find in the gap (2) count as at its edge. That missed our pass mark, since it lacked over a fifth of the levels. It gave no value for 1 more. The tests of the method as it's run here weren't blind: the calculation, and our rules for which values count, were refined after results on those cases had been seen, though nothing was fitted to them."}, "values": {"host_band_gap_eV": 4.2, "stable_charges": null, "transition_levels": [{"charges": "+3/+2", "above_valence_band_eV": 0.03, "below_conduction_band_eV": 4.17}, {"charges": "+2/0", "above_valence_band_eV": 2.39, "below_conduction_band_eV": 1.81}, {"charges": "0/-3", "above_valence_band_eV": null, "below_conduction_band_eV": null}]}}, "DD-RSH-CAM": {"method": {"name": "DD-RSH-CAM supercell at one k-point, with the atoms relaxed from where r²SCAN left them after a search in PBEsol, and also from where the other hybrid did, and corrected for its size, with r²SCAN's changes of energy in a larger supercell of 96 atoms", "program": "Our DFT code, after the semilocal runs in VASP 6.6.1, with our own scripts for the search, the relaxations and the size correction", "known_error": "As it's run here, against 9 measured levels of interstitials (all in Si or Ge), this method was 0.23 eV off on average, or 20% of the gap (54% at worst), and mostly too high, where guessing mid-gap is 26% off. Any that it didn't find in the gap (2) count as at its edge. That missed our pass mark, since it lacked over a fifth of the levels. It gave no value for 1 more. The tests of the method as it's run here weren't blind: the calculation, and our rules for which values count, were refined after results on those cases had been seen, though nothing was fitted to them."}, "values": {"host_band_gap_eV": 4.97, "stable_charges": null, "transition_levels": [{"charges": "+4/+3", "above_valence_band_eV": 0.08, "below_conduction_band_eV": 4.89}, {"charges": "+3/+2", "above_valence_band_eV": 0.24, "below_conduction_band_eV": 4.73}, {"charges": "+2/0", "above_valence_band_eV": 2.9, "below_conduction_band_eV": 2.07}, {"charges": "0/-2", "above_valence_band_eV": null, "below_conduction_band_eV": null}, {"charges": "-2/-3", "above_valence_band_eV": null, "below_conduction_band_eV": null}]}}}, "agreement": "This defect has no settled list of stable charges in r²SCAN, HSE06 or DD-RSH-CAM, so the functionals aren't compared on those, or on whether it has donor or acceptor levels. Of the levels that can be compared, (+3/+2) differs most: r²SCAN, HSE06 and DD-RSH-CAM put it 10%, 1% and 5% of the way up their gaps, and differ by 9% of the gap. Levels that aren't settled in r²SCAN, HSE06 and DD-RSH-CAM are left out of this comparison, and may differ more. These results aren't independent: the hybrids start from r²SCAN's structures and spins, or from each other's, and try no other charge, and r²SCAN takes HSE06's band edges. At a charge of −2 the two hybrids ended in different structures. Each tried the other's only where its notes say so, and no value of r²SCAN's comes from either. At a charge of +4 their spins differ, with a net moment of 0 μB in r²SCAN, 4 μB in HSE06 and 0 μB in DD-RSH-CAM. At a charge of −2 their spins differ, with a net moment of 0 μB in r²SCAN, 0 μB in HSE06 and 2 μB in DD-RSH-CAM.", "formation_energy_from_the_elements_in_mid_gap": {"about": "The guest comes from its element at 0 K, and any atom that it replaces returns to its own, so no compound limits their chemical potentials. The Fermi level is in the middle of HSE06's gap, and each method has its own lowest charge there. The elements have r²SCAN's structures and magnetic orders in each method, but for weak moments and moves worth under 0.05 eV, and any change that r²SCAN found in a larger supercell is added in each. Unless it's noted otherwise, the r²SCAN and rev-vdW-DF2 values are VASP's, shifted by our DFT code's difference from it on single points in r²SCAN. The HSE06 value comes from the same code and supercells as its levels, with no dispersion forces. The rev-vdW-DF2 value comes from single points in VASP on r²SCAN's structures and spins, at each charge within 0.5 eV of the lowest in r²SCAN. HSE06's and rev-vdW-DF2's formation energies haven't been checked against measurements. The charge in mid-gap is +2 in r²SCAN, +1 in rev-vdW-DF2.", "r²SCAN": {"program": "VASP, shifted towards our DFT code", "charge": 2, "energy_eV": 0.94}, "HSE06": {"no_value": "It isn't settled in this method."}, "rev-vdW-DF2": {"program": "VASP, shifted towards our DFT code", "charge": 1, "energy_eV": 1.42}, "agreement": {"on_the_sign": "they agree", "spread_eV": 0.48, "spread_as_percent_of_the_mean_size": 41}}, "explaining_quantities": {"about": "These are for the first supercell, and the charges that came out stable, except those whose energy is only an estimate. Each functional relaxes from the last one's structure, and stops once it's predicted to gain under 8 meV more (16 in r²SCAN, after its first step), so distances may be a few hundredths of an Å off its own minimum, or still the last one's. One k-point can split bonds that should be equal, by as much as 6% for a soft centre in a narrow gap, and so a splitting of that size doesn't show a real distortion. A guest's move off its site may be false too. Orbitals are Kohn–Sham ones at the supercell's one k-point, which misses the band edges, and count from that functional's own valence-band top with no correction for the cell's charge, so they aren't transition levels. The nearest atoms needn't all be bonded.", "host_band_edges_on_r²SCAN's_structure_with_the_mean_potentials_aligned": {"r²SCAN": {"valence_band_top_eV": 0.0, "conduction_band_bottom_eV": 3.41}, "HSE06": {"valence_band_top_eV": -0.56, "conduction_band_bottom_eV": 3.61}}, "host_static_permittivity_in_r²SCAN_principal_values": [19.5, 19.5, 24.2], "r²SCAN": {"moments_and_shares": "within VASP's atomic spheres", "by_charge": {"+4": {"is_settled": false, "nearest_atoms_Å": {"O": [1.8, 1.84, 1.86, 1.99, 2.03]}, "largest_move_of_a_host_atom_Å": 0.56, "the_cell's_moment_μB": 0, "highest_filled_orbital": {"eV": -0.08, "percent_on_the_guest": 1}, "lowest_empty_orbital": {"eV": 0.47, "percent_on_the_guest": 46}}, "+3": {"is_settled": false, "nearest_atoms_Å": {"O": [1.83, 1.87, 1.97, 2.04, 2.05]}, "largest_move_of_a_host_atom_Å": 0.48, "the_cell's_moment_μB": 1, "moment_on_the_guest_μB": 0.83, "highest_filled_orbital": {"eV": -0.07, "percent_on_the_guest": 6}, "lowest_empty_orbital": {"eV": 0.68, "percent_on_the_guest": 50}}, "+2": {"is_settled": false, "nearest_atoms_Å": {"O": [1.92, 2.05, 2.06, 2.07, 2.19]}, "largest_move_of_a_host_atom_Å": 0.32, "the_cell's_moment_μB": 2, "moment_on_the_guest_μB": 1.59, "highest_filled_orbital": {"eV": 0.05, "percent_on_the_guest": 37}, "lowest_empty_orbital": {"eV": 2.24, "percent_on_the_guest": 79}}, "+1": {"is_settled": false, "nearest_atoms_Å": {"O": [1.94, 2.01, 2.04, 2.25]}, "largest_move_of_a_host_atom_Å": 0.38, "the_cell's_moment_μB": 1, "moment_on_the_guest_μB": 0.94, "highest_filled_orbital": {"eV": 1.67, "percent_on_the_guest": 79}, "lowest_empty_orbital": {"eV": 3.34, "percent_on_the_guest": 39}}, "0": {"is_settled": false, "nearest_atoms_Å": {"O": [1.95, 1.98, 1.99, 2.16]}, "largest_move_of_a_host_atom_Å": 1.27, "the_cell's_moment_μB": 2, "moment_on_the_guest_μB": 1.44, "highest_filled_orbital": {"eV": 1.33, "percent_on_the_guest": 17}, "lowest_empty_orbital": {"eV": 2.65, "percent_on_the_guest": 62}}, "-3": {"is_settled": false, "nearest_atoms_Å": {"O": [1.84], "Te": [2.39, 2.42, 2.55]}, "largest_move_of_a_host_atom_Å": 0.92, "the_cell's_moment_μB": 1, "moment_on_the_guest_μB": 0.49, "highest_filled_orbital": {"eV": 2.0, "percent_on_the_guest": 35}, "lowest_empty_orbital": {"eV": 2.84, "percent_on_the_guest": 45}}}}, "HSE06": {"moments_and_shares": "Hirshfeld's and Voronoi's, in our DFT code", "by_charge": {"+3": {"is_settled": false, "nearest_atoms_Å": {"O": [1.93, 2.02, 2.04, 2.14, 2.16]}, "largest_move_of_a_host_atom_Å": 0.35, "the_cell's_moment_μB": 1, "moment_on_the_guest_μB": 1.7, "highest_filled_orbital": {"eV": -0.1, "percent_on_the_guest": 1}, "lowest_empty_orbital": {"eV": 0.87, "percent_on_the_guest": 0}}, "+2": {"is_settled": false, "nearest_atoms_Å": {"O": [1.92, 2.03, 2.05, 2.08, 2.19]}, "largest_move_of_a_host_atom_Å": 0.33, "the_cell's_moment_μB": 2, "moment_on_the_guest_μB": 1.69, "highest_filled_orbital": {"eV": -0.08, "percent_on_the_guest": 2}, "lowest_empty_orbital": {"eV": 3.79, "percent_on_the_guest": 58}}, "0": {"is_settled": false, "nearest_atoms_Å": {"O": [1.95, 1.99, 2.0, 2.17]}, "largest_move_of_a_host_atom_Å": 1.3, "the_cell's_moment_μB": 2, "moment_on_the_guest_μB": 1.59, "highest_filled_orbital": {"eV": 1.31, "percent_on_the_guest": 10}, "lowest_empty_orbital": {"eV": 3.83, "percent_on_the_guest": 52}}, "-3": {"is_settled": false, "nearest_atoms_Å": {"O": [1.86, 2.6], "Te": [2.41, 2.44]}, "largest_move_of_a_host_atom_Å": 1.0, "the_cell's_moment_μB": 1, "moment_on_the_guest_μB": 0.78, "highest_filled_orbital": {"eV": 1.96, "percent_on_the_guest": 24}, "lowest_empty_orbital": {"eV": 4.24, "percent_on_the_guest": 6}}}}, "DD-RSH-CAM": {"moments_and_shares": "Hirshfeld's and Voronoi's, in our DFT code", "by_charge": {"+4": {"is_settled": false, "nearest_atoms_Å": {"O": [1.92, 2.04, 2.05, 2.07, 2.16]}, "largest_move_of_a_host_atom_Å": 0.64, "the_cell's_moment_μB": 0, "moment_on_the_guest_μB": 1.82, "highest_filled_orbital": {"eV": -0.12, "percent_on_the_guest": 0}, "lowest_empty_orbital": {"eV": 1.76, "percent_on_the_guest": 0}}, "+3": {"is_settled": false, "nearest_atoms_Å": {"O": [1.93, 2.02, 2.05, 2.13, 2.15]}, "largest_move_of_a_host_atom_Å": 0.39, "the_cell's_moment_μB": 1, "moment_on_the_guest_μB": 1.83, "highest_filled_orbital": {"eV": -0.17, "percent_on_the_guest": 0}, "lowest_empty_orbital": {"eV": 1.67, "percent_on_the_guest": 0}}, "+2": {"is_settled": false, "nearest_atoms_Å": {"O": [1.92, 2.02, 2.08, 2.12, 2.17]}, "largest_move_of_a_host_atom_Å": 0.38, "the_cell's_moment_μB": 2, "moment_on_the_guest_μB": 1.83, "highest_filled_orbital": {"eV": -0.13, "percent_on_the_guest": 0}, "lowest_empty_orbital": {"eV": 5.04, "percent_on_the_guest": 6}}, "0": {"is_settled": false, "nearest_atoms_Å": {"O": [1.95, 1.98, 2.0, 2.16]}, "largest_move_of_a_host_atom_Å": 1.35, "the_cell's_moment_μB": 2, "moment_on_the_guest_μB": 1.8, "highest_filled_orbital": {"eV": 1.26, "percent_on_the_guest": 8}, "lowest_empty_orbital": {"eV": 5.11, "percent_on_the_guest": 0}}, "-2": {"is_settled": false, "nearest_atoms_Å": {"O": [1.94, 1.99, 2.25, 2.31]}, "largest_move_of_a_host_atom_Å": 1.04, "the_cell's_moment_μB": 2, "moment_on_the_guest_μB": 1.75, "highest_filled_orbital": {"eV": 1.62, "percent_on_the_guest": 7}, "lowest_empty_orbital": {"eV": 4.88, "percent_on_the_guest": 1}}, "-3": {"is_settled": false, "nearest_atoms_Å": {"O": [1.9, 2.65], "Te": [2.48, 2.49]}, "largest_move_of_a_host_atom_Å": 1.03, "the_cell's_moment_μB": 1, "moment_on_the_guest_μB": 0.95, "highest_filled_orbital": {"eV": 1.85, "percent_on_the_guest": 16}, "lowest_empty_orbital": {"eV": 4.99, "percent_on_the_guest": 1}}}}}, "structure": {"host": {"relaxed_in": "r²SCAN", "relaxed_by": "our DFT code", "cell": {"a": 4.844, "c": 7.703}, "sites": [["Te", "4a", 0.0299, 0.0299, 0], ["O", "8b", 0.1388, 0.2619, 0.1841]], "starting_structure": "a measured one from the Crystallography Open Database"}, "defect_in_r²SCAN": {"supercell_vectors_Å": [[-9.689, 0.0, 0.0], [0.0, -9.689, 0.0], [-4.844, -4.844, 7.703]], "the_16_nearest_atoms_from_the_guest_by_charge_Å": {"+4, not settled": [["O", -0.9, -1.55, 0.16], ["O", -0.96, 0.13, -1.57], ["O", -1.53, 0.8, 0.7], ["O", 1.04, 1.49, -0.81], ["O", 0.86, -0.64, 1.73], ["Te", 2.73, -0.11, -0.49], ["Te", -2.71, -0.12, -0.72], ["Te", -0.16, 2.63, 1.59], ["Te", -0.29, -2.67, 1.63], ["Te", 0.08, 2.25, -2.33], ["O", 3.15, 0.97, 0.97], ["O", 1.65, -1.36, -2.8], ["Te", 0.07, -2.79, -2.34], ["O", 1.25, -3.29, -0.95], ["O", -0.71, 3.61, 0.08], ["Te", 2.11, -0.14, 3.18]], "+3, not settled": [["O", -0.95, -1.56, 0.16], ["O", -1.02, 0.19, -1.55], ["O", 1.06, 1.44, -0.82], ["O", -1.65, 0.87, 0.82], ["O", 0.89, -0.66, 1.73], ["Te", -2.7, -0.03, -0.58], ["Te", 2.81, -0.18, -0.46], ["Te", -0.22, 2.55, 1.59], ["Te", -0.31, -2.68, 1.6], ["Te", 0.07, 2.22, -2.3], ["O", 3.21, 0.95, 0.98], ["O", 1.62, -1.39, -2.82], ["O", 1.22, -3.29, -0.95], ["O", -0.73, 3.57, 0.08], ["Te", 0.06, -2.79, -2.35], ["Te", 2.11, -0.17, 3.18]], "+2, not settled": [["O", 1.67, 0.96, -0.09], ["O", -1.46, -1.09, 0.94], ["O", -0.79, 1.7, -0.84], ["O", -0.24, 1.18, 1.68], ["O", 0.83, -0.89, -1.82], ["Te", 0.06, 2.69, 0.57], ["Te", 0.23, -2.71, 0.47], ["Te", -2.49, 0.24, -1.59], ["Te", 2.73, 0.38, -1.53], ["Te", -2.14, -0.02, 2.36], ["O", -0.92, -3.08, -0.95], ["O", 1.42, -1.54, 2.83], ["O", -3.47, 0.81, -0.1], ["O", 3.33, -1.22, 0.99], ["Te", 2.85, -0.02, 2.35], ["Te", 0.31, -2.08, -3.24]], "+1, not settled": [["O", 1.51, 1.19, -0.27], ["O", -1.47, -0.98, 0.95], ["O", -0.38, 1.37, 1.46], ["O", 0.91, -0.74, -1.92], ["Te", 0.32, -2.48, 0.45], ["Te", -2.25, 0.62, -1.58], ["O", -1.0, 2.39, -1.14], ["Te", 0.03, 2.88, 0.37], ["Te", -2.12, 0.18, 2.3], ["O", -0.85, -2.88, -0.97], ["Te", 2.7, 0.57, -1.59], ["O", 1.48, -1.3, 2.79], ["O", -3.33, 1.08, -0.12], ["O", 3.35, -0.96, 0.91], ["Te", 2.87, 0.21, 2.3], ["Te", 0.39, -1.9, -3.34]], "0, not settled": [["O", 1.46, -0.23, 1.28], ["O", 1.02, 1.42, -0.95], ["O", -1.21, 0.02, -1.58], ["O", -1.22, -1.77, 0.18], ["Te", -1.33, 1.59, 1.38], ["Te", 2.32, -1.5, -1.05], ["Te", -2.65, -1.46, -1.06], ["O", -1.21, 3.01, -0.03], ["Te", -0.65, 1.05, -3.08], ["O", 1.11, -3.15, -0.48], ["O", 0.09, 2.35, 2.43], ["O", 0.34, -2.56, 2.3], ["O", 0.6, -0.57, -3.42], ["Te", 1.93, -1.23, 2.76], ["Te", -0.15, -3.62, 0.83], ["Te", 1.98, 3.01, -1.04]], "-3, not settled": [["O", 1.79, 0.44, 0.01], ["Te", -0.33, 0.98, -2.15], ["Te", -2.17, -1.08, 0.03], ["Te", -0.55, 0.92, 2.31], ["O", -1.31, 2.04, 0.98], ["Te", 2.48, -1.33, 0.23], ["O", -1.81, -0.88, -2.06], ["O", -0.72, -2.91, 0.53], ["O", -2.31, -0.44, 2.12], ["O", 1.41, 2.07, -2.28], ["O", 0.79, -2.11, 2.58], ["O", 1.25, -2.52, -2.18], ["O", 0.39, -0.16, -3.53], ["O", 0.79, 2.41, 2.6], ["O", -3.68, 0.36, -0.32], ["O", 3.24, -0.63, 1.87]]}}}, "notes": {"on all the methods": ["Charges from +4 to −3 were calculated, in a supercell of 48 atoms whose images lie 9.7 Å apart. There, at one mean-value k-point, away from Γ, VASP relaxed 176 defect structures with PBEsol, and then, with r²SCAN, the best at each charge that the defect held. A relaxation stops, often at its first step in the second functional, once it is predicted to gain under 4 meV more in the first or 8 meV in the second (16 after its first step), and that gain is counted. One that runs out of steps may have up to 50 meV left. The size correction (after Kumagai and Oba) uses a static permittivity of 19 to 24 by axis. Of the structures in PBEsol, 96 began from random places, at charges of +4, +3, +2, +1, 0, −1, −2 and −3, and eleven of these came to no usable end. Where PBEsol left other forms near the best there, the lowest few were relaxed in r²SCAN too. Last, nine in PBEsol began from the best structure of a nearby charge. That stage, with its finds carried to nearby charges, lowered the first supercell's own state by 0.16 eV at +2, 0.08 eV at +1, 0.78 eV at 0 and 0.59 eV at −1. Since the first supercell's size can decide between close structures, one more of them, at a charge of +1, was relaxed in r²SCAN in a larger one too. No clearly lower state came of that.", "Only its likeliest places and some random ones were calculated, so a lower one may have been missed.", "A guest that takes a host atom's site, and leaves that atom between the others, can count as this defect too, but the search often misses such forms. The values aren't compared with those of the two as separate defects, which may cost less.", "Only the nearest neighbours are listed, so longer bonds may be left out.", "Every value leaves out spin–orbit coupling, which in r²SCAN narrows the host's gap by 0.09 eV (3%).", "The host was relaxed with its symmetry kept. On a coarser k-mesh that both codes took, VASP's gap with the supercell's PAW files differs from our DFT code's in HSE06 by +0.014 eV (+0.3%), and in DD-RSH-CAM by −0.061 eV (−1.2%). The conduction-band bottom is set by our DFT code's gap, so depths below it from VASP's cells would change by as much against VASP's own.", "DD-RSH-CAM's share of exact exchange comes from the electronic permittivity in r²SCAN, and wasn't made self-consistent. Fitted to the screening in the random-phase approximation on r²SCAN's bands, its inverse range is 1.34 Å⁻¹.", "The search can still miss a lower structure. In 91 settled defects of a random sample, twelve further random starting structures at each charge that they held lowered the least energy at some Fermi level by over 0.1 eV in 11, in r²SCAN's first supercell. The median of those falls was 0.4 eV (17% of the gap), and the largest 1.9 eV. Counting unstable charges too, 27 of 424 states fell by over 0.1 eV. This record's values include no such further random structures.", "At a charge of +2 and +1, the stage with random starts replaced the search's earlier state, for a gain of under 0.5 eV. That earlier state may not have gone on to any larger supercell or hybrid, where it could be the lower. ", "To scale any error here, 0.1 eV is 2.4% of this crystal's gap in HSE06. The tests and other runs of ours that the methods' notes cite mostly used earlier builds of the programs."], "on r²SCAN": ["At a charge of +4, HSE06's search found another spin lower, by up to 0.31 eV. That may not have been run or counted in r²SCAN, so its energy there may be too high, and a level wrong or missing.", "Aligned by the mean electrostatic potential, HSE06's valence-band top lies 0.56 eV below r²SCAN's, and its conduction-band bottom 0.20 eV above r²SCAN's, whose gap is 3.41 eV with the supercell's settings. Unless it is said below, a deep level stays put while those edges move, so its depth changes by that edge's shift.", "With r²SCAN, VASP also relaxed the states that are stable or nearly so in a larger supercell, of 96 atoms whose images lie 12.4 Å apart, and corrected them likewise. That changed their energies by +0.11 eV at +4, +0.01 eV at +3, +0.02 eV at +2, +0.07 eV at +1, +0.01 eV at 0, −0.05 eV at −1, −0.22 eV at −2 and −0.37 eV at −3. The results include those changes, while the structures and the relaxation that follows a capture are the first cell's. Any other charge takes the change of the nearest one that was repeated. Counting from the valence-band top, the first cell alone gave (+4/+3) at 0.16 eV; (+3/+2) at 0.41 eV; (+2/+1) at 2.29 eV; (+1/0) at 2.52 eV; (0/−1) at 3.33 eV; (−1/−3) at 3.40 eV. Not all of that is settled. A still larger cell might move (+4/+3) and (0/−3) by up to as much again, either way.", "At a charge of +2, with two unpaired electrons and 82% of the atoms' spin on one Ni, it has 5 O at 1.92 to 2.19 Å. At a charge of +1, with one unpaired electron and 84% of the atoms' spin on one Ni, it has 4 O at 1.94 to 2.25 Å. At a charge of +3, with one unpaired electron and 73% of the atoms' spin on one Ni, it has 5 O at 1.83 to 2.05 Å. At a charge of +4, it has 5 O at 1.80 to 2.03 Å. At a charge of 0, with two unpaired electrons and 77% of the atoms' spin on one Ni, it has 4 O at 1.95 to 2.16 Å, and one Te atom has moved 1.3 Å away from it.", "At a charge of −2 it or the atoms near it can rearrange, but the best such structure that was found misses being stable by 0.08 eV where it comes nearest: it has 1 O at 1.82 Å, and 3 O atoms have moved 0.7 to 0.9 Å away from it.", "From its element at 0 K, whatever else that would form, it costs 1.09 eV less.", "At a charge of +1 the defect can capture a hole from the valence-band top, which frees 2.34 eV. The atoms then move, by 5.5 amu^½ Å in mass-weighted distance, and give 1.04 eV to phonons, so the emission peaks at 1.30 eV. Of that relaxation, 0.34 eV is the correction for the cell's size, mostly for the ions' polarisation beyond it. The motion and its forces are only those within the cell. By the forces that set off that motion, the phonons' mean energy is 36 meV, and so the Huang–Rhys factor is 29. That makes the band 0.46 eV wide at half its height in the cold, and 0.59 eV at 300 K. The two states' parabolas cross 0.40 eV up, which is the classical barrier to capture without light. Any error in HSE06's gap passes into these energies. Stiff modes rule the phonons' mean energy, so the Huang–Rhys factor is a lower bound. This isn't the light of a transition within Ni's own d or f shells, which wasn't calculated. The hole is taken from its band's edge, though by this method it first traps itself in this crystal, by 0.35 eV, which would lower the zero-phonon line by as much. In our tests of an earlier version of this method in GaN, emission peaks were 0.15 to 0.9 eV too low, or 4 to 26% of its gap.", "Where Ni has a partly filled d or f shell, its levels are less sure, since r²SCAN misplaces such a shell. At a charge of −2 the search's last stage found a form 0.3 eV lower in PBEsol. It isn't counted, since it moved atoms too far out for this cell, may have distorted the crystal as a whole, or didn't settle in r²SCAN, so such a state isn't ruled out, and the energy and levels at that charge may be off by as much. That near the valence-band top, and at so high a charge, (+4/+3) may not lie in the gap at all, given the error of the correction for the cell's size. The search stops at a charge of −3, though the defect may have room for more electrons. So a level may be missing, and the formation energy too high where the Fermi level is high. Runs beyond it were made, but some didn't settle or moved atoms too far out for this cell.", "At a charge of −2 a lower form was found that couldn't be counted, so its energy and levels aren't settled.", "These numbers aren't settled, and are only for information. The charges that came out stable are +4, +3, +2, +1, 0 and −3. With the Fermi level at the valence-band top, the formation energy came out at 9.25 eV at a charge of −2. Counted from the valence-band top, the runs put the level (0/−3) at 3.25 eV.", "O₂ is taken as no richer than at 1000 K and 1 bar, and all else is at 0 K. With the Fermi level less than 1.07 eV above the valence-band top, or less than 0.03 eV below the conduction-band bottom, its energy is below zero, so it would form until it had pushed the Fermi level back.", "The size correction reaches 1.9 eV in the first supercell, so the energy at a charge of +4 is less sure. The level (+4/+3) lies inside r²SCAN's own valence band, and would leave the gap if it moved with that edge to HSE06's. The level (+3/+2) lies inside r²SCAN's own valence band, and would leave the gap if it moved with that edge to HSE06's. By this method, the last hole at a charge of +4 and +3 is bound hardly more deeply, if at all, than one that traps itself in the perfect crystal, which gains 0.35 eV with its self-interaction avoided. So it may belong or pass to the host, and those charges may not be stable. The charge +1 is stable by only 0.06 eV, which is within this method's error, so it may not be stable at all. Its structure at a charge of −3 isn't described here, and may differ by bonds that are broken or made. HSE06 often makes so wide a gap too narrow, by a few tenths of an eV or, in the widest, by over 2 eV, so levels may lie further from one edge or both than is given, and one just inside the true gap may be missed. The edges' error also passes into the formation energies of charged states, and of those with a shallow or localised carrier.", "The chemical potentials rest on energies at 0 K in r²SCAN, by our DFT code, of the elements, the host and any competing phases, each relaxed within its symmetry and searched for lower magnetic states in small cells. Those phases were picked from lists of known and predicted crystals by earlier calculations and learned potentials' estimates, so one may have been missed. Unmeasured cells that seem to be only the host with a little of the guest weren't counted."], "on HSE06": ["Our DFT code then relaxed the perfect cell and 14 of the defect's structures in HSE06, on the same lattice. The perfect cell's atoms moved by up to 0.02 Å, which gained 0.09 eV, and the defect's structures were given the same moves beforehand. The valence-band top and the gap of 4.20 eV are HSE06's by our DFT code for the crystal's own cell, whose atoms were relaxed likewise, but on a k-mesh and with its symmetry kept. That widened the gap by 0.03 eV.", "The study in r²SCAN has these doubts. At a charge of −2 a lower form was found that couldn't be counted, so its energy and levels aren't settled. The hybrid started only from its structures and what those became in the other hybrid, so a level beside a charge of −2 isn't settled here either.", "At each structure's end our DFT code searched for a lower electronic state, with the net spin free. The atoms were held in that search, so it can miss a state that is lower only once they have moved. At a charge of +4 the state that counts is that search's, with four unpaired electrons, and lies 0.31 eV below the state with no net spin from which the search began, which is part of its gain on relaxing.", "At a charge of +4 the defect was also relaxed from the structure and spin that it has in DD-RSH-CAM, which gave the state that counts, whose gain on relaxing is from there. At a charge of +3 the defect was also relaxed from the structure and spin that it has in DD-RSH-CAM, which gave the state that counts, whose gain on relaxing is from there. At a charge of −1 the defect was also relaxed from the structure and spin that it has in DD-RSH-CAM, which gave no clearly lower state that it holds tightly. At a charge of −2 the defect was also relaxed from the structure and spin that it has in DD-RSH-CAM, which didn't finish soundly.", "With r²SCAN, VASP also relaxed the states that are stable or nearly so in a larger supercell, of 96 atoms whose images lie 12.4 Å apart, and corrected them likewise. That changed their energies by +0.11 eV at +4, +0.01 eV at +3, +0.02 eV at +2, +0.07 eV at +1, +0.01 eV at 0, −0.05 eV at −1, −0.22 eV at −2 and −0.37 eV at −3. HSE06 wasn't run in that cell, and its energies at those charges are given the same changes. A still larger cell might move a level by up to as much again, either way. Any other charge takes the change of the nearest one that was repeated.", "As the Fermi level rises through the gap, the defect's charge seems to go from +3 to +2, then 0, then −3. (+3/+2) lies 0.03 eV above the valence-band top and 4.17 eV below the conduction-band bottom. (+2/0) lies 2.39 eV above the valence-band top and 1.81 eV below the conduction-band bottom. It takes more than one electron at once, but there the charge +1 lies 0.06 eV higher, so near that a negative U isn't shown. (0/−3) isn't settled, and came out 3.28 eV above the valence-band top and 0.91 eV below the conduction-band bottom. It takes more than one electron at once (negative U), and there the charge −1 lies 0.07 eV higher and −2 lies 0.30 eV higher.", "Counting from the valence-band top, the study from r²SCAN's energies, in HSE06's gap of 4.17 eV on r²SCAN's structure, has (+4/+3) at 0.06 eV; (+3/+2) at 0.42 eV; (+2/+1) at 2.34 eV; (+1/0) at 2.46 eV; (0/−3) at 3.25 eV. Not all of that study's levels are settled.", "At a charge of +2, with two unpaired electrons and 84% of the atoms' spin on one Ni, it has 5 O at 1.92 to 2.19 Å. At a charge of +3, with one unpaired electron and 60% of the atoms' spin on one Ni, it has 5 O at 1.93 to 2.16 Å. At a charge of 0, with two unpaired electrons and 80% of the atoms' spin on one Ni, it has 4 O at 1.95 to 2.17 Å, and one Te atom has moved 1.3 Å away from it. At a charge of −3, with one unpaired electron and 77% of the atoms' spin on one Ni, it has 1 O at 1.86 Å, and 3 O atoms have moved 0.8 to 1.0 Å away from it.", "The defect's own relaxation in HSE06 gained 0.40 eV at +4, 0.04 eV at +3, 0.03 eV at +2, 0.03 eV at +1, 0.03 eV at 0, 0.06 eV at −1, 0.20 eV at −2 and 0.27 eV at −3.", "The following capture's numbers are only for information, and aren't settled, since one of its two states isn't counted as stable. At a charge of 0 the defect can capture a hole from the valence-band top, which frees 2.33 eV. The atoms then move, by 18.6 amu^½ Å in mass-weighted distance, and give 1.19 eV to phonons, so the emission peaks at 1.14 eV. Of that relaxation, 0.27 eV is the correction for the cell's size, mostly for the ions' polarisation beyond it. The motion and its forces are only those within the cell. Any error in HSE06's gap passes into these energies. So this capture's relaxation probably includes a step from one well to another, which one pair of parabolas doesn't describe, and no phonon energy, Huang–Rhys factor, barrier or width is given. The two charges' structures weren't found in matching places and orientations, and copies that are alike in the crystal can differ in energy in this supercell at its one k-point. So the final state was relaxed again from its copy nearest the initial structure, and ended 0.06 eV higher. The forces lead towards that copy, so the relaxation and distance above are to it. This capture is at the level (+1/0), 2.33 eV above the valence-band top and 1.87 eV below the conduction-band bottom. That isn't among the levels above, since the state at a charge of +1 misses being stable by 0.06 eV where it comes nearest. In that state, with one unpaired electron and 86% of the atoms' spin on one Ni, it has 4 O at 1.95 to 2.27 Å.", "Where Ni has a partly filled d or f shell, its levels are less sure, since its starting structures and spins come from semilocal functionals, and a hybrid too can misplace such a shell. At a charge of −2 the search's last stage found a form 0.3 eV lower in PBEsol. It isn't counted, since it moved atoms too far out for this cell, may have distorted the crystal as a whole, or didn't settle in r²SCAN, so such a state isn't ruled out, and the energy and levels at that charge may be off by as much. That near the valence-band top, and at so high a charge, (+3/+2) may not lie in the gap at all, given the error of the correction for the cell's size. The search stops at a charge of −3, though the defect may have room for more electrons. So a level may be missing where the Fermi level is high. Runs beyond it were made, but some didn't settle or moved atoms too far out for this cell.", "In the study in r²SCAN, the last hole at a charge of +3 is bound hardly more deeply, if at all, than one that traps itself in the perfect crystal, which gains 0.35 eV with its self-interaction avoided. So it may belong or pass to the host, and that charge may not be stable. HSE06 often makes so wide a gap too narrow, by a few tenths of an eV or, in the widest, by over 2 eV, so levels may lie further from one edge or both than is given, and one just inside the true gap may be missed."], "on DD-RSH-CAM": ["Our DFT code then relaxed the perfect cell and 13 of the defect's structures in DD-RSH-CAM, on the same lattice. The perfect cell's atoms moved by up to 0.05 Å, which gained 0.74 eV, and the defect's structures were given the same moves beforehand. The valence-band top and the gap of 4.97 eV are DD-RSH-CAM's by our DFT code for the crystal's own cell, whose atoms were relaxed likewise, but on a k-mesh and with its symmetry kept. That widened the gap by 0.08 eV. DD-RSH-CAM's share of exact exchange falls from 100% at short range to 20% at long range, which is the inverse of the crystal's electronic permittivity, and is half way between at 0.4 Å.", "The study in r²SCAN has these doubts. At a charge of −2 a lower form was found that couldn't be counted, so its energy and levels aren't settled. The hybrid started only from its structures and what those became in the other hybrid, so a level beside a charge of −2 isn't settled here either.", "At each structure's end our DFT code searched for a lower electronic state, with the net spin free. The atoms were held in that search, so it can miss a state that is lower only once they have moved. At a charge of +4 the state that counts is that search's, with opposed moments and no net spin, and lies 2.48 eV below the state with no net spin from which the search began, which is part of its gain on relaxing. At a charge of −2 the state that counts is that search's, with two unpaired electrons, and lies 1.72 eV below the state with no net spin from which the search began, which is part of its gain on relaxing.", "At a charge of +3 the defect was also relaxed from the structure and spin that it has in HSE06, which gave no clearly lower state that it holds tightly. At a charge of −1 the defect was also relaxed from the structure and spin that it has in HSE06, which gave no clearly lower state that it holds tightly. At a charge of −2 the defect was also relaxed from the structure and spin that it has in HSE06, which didn't finish soundly.", "With r²SCAN, VASP also relaxed the states that are stable or nearly so in a larger supercell, of 96 atoms whose images lie 12.4 Å apart, and corrected them likewise. That changed their energies by +0.11 eV at +4, +0.01 eV at +3, +0.02 eV at +2, +0.07 eV at +1, +0.01 eV at 0, −0.05 eV at −1, −0.22 eV at −2 and −0.37 eV at −3. DD-RSH-CAM wasn't run in that cell, and its energies at those charges are given the same changes. A still larger cell might move a level by up to as much again, either way. Any other charge takes the change of the nearest one that was repeated.", "As the Fermi level rises through the gap, the defect's charge seems to go from +4 to +3, then +2, then 0, then −2, then −3. (+4/+3) lies 0.08 eV above the valence-band top and 4.89 eV below the conduction-band bottom. (+3/+2) lies 0.24 eV above the valence-band top and 4.73 eV below the conduction-band bottom. (+2/0) lies 2.90 eV above the valence-band top and 2.07 eV below the conduction-band bottom. It takes more than one electron at once (negative U), and there the charge +1 lies 1.21 eV higher. (0/−2) isn't settled, and came out 3.90 eV above the valence-band top and 1.07 eV below the conduction-band bottom. It takes more than one electron at once (negative U), and there the charge −1 lies 0.50 eV higher. (−2/−3) isn't settled, and came out 4.71 eV above the valence-band top and 0.26 eV below the conduction-band bottom.", "Counting from the valence-band top, the study from r²SCAN's energies, in HSE06's gap of 4.2 eV, has (+4/+3) at 0.06 eV; (+3/+2) at 0.42 eV; (+2/+1) at 2.34 eV; (+1/0) at 2.46 eV; (0/−3) at 3.25 eV. That puts (+4/+3) 4.10 eV, (+3/+2) 3.75 eV, (+2/+1) 1.82 eV, (+1/0) 1.70 eV and (0/−3) 0.92 eV below HSE06's conduction-band bottom. Not all of that study's levels are settled.", "At a charge of +2, with two unpaired electrons and 91% of the atoms' spin on one Ni, it has 5 O at 1.92 to 2.17 Å. At a charge of +3, with one unpaired electron and 63% of the atoms' spin on one Ni, it has 5 O at 1.93 to 2.15 Å. At a charge of +4, it has 5 O at 1.92 to 2.16 Å. At a charge of 0, with two unpaired electrons and 90% of the atoms' spin on one Ni, it has 4 O at 1.95 to 2.16 Å, and one Te atom has moved 1.3 Å away from it. At a charge of −2, with two unpaired electrons and 87% of the atoms' spin on one Ni, it has 4 O at 1.94 to 2.31 Å, and 2 O atoms have moved 0.8 to 1.0 Å away from it.", "The defect's own relaxation in DD-RSH-CAM gained 2.87 eV at +4, 1.28 eV at +3, 0.10 eV at +2, 0.10 eV at +1, 0.15 eV at 0, 0.34 eV at −1, 2.47 eV at −2 and 0.73 eV at −3.", "The following capture's numbers are only for information, and aren't settled, since one of its two states isn't counted as stable. At a charge of −2 the defect can capture a hole from the valence-band top, which frees 3.40 eV. The atoms then rearrange, by 26.8 amu^½ Å in mass-weighted distance, and give 1.61 eV to phonons, so the emission peaks at 1.79 eV. Of that relaxation, 0.27 eV is the correction for the cell's size, mostly for the ions' polarisation beyond it. The motion and its forces are only those within the cell. An atom moves by 1.5 Å or more, even to the nearest copy of the final structure. Any error in DD-RSH-CAM's gap passes into these energies. So this capture's relaxation may include a step from one well to another, which one pair of parabolas doesn't describe, and no phonon energy, Huang–Rhys factor, barrier or width is given. This capture is at the level (−1/−2), 3.40 eV above the valence-band top and 1.57 eV below the conduction-band bottom. That isn't among the levels above, since the state at a charge of −1 misses being stable by 0.50 eV where it comes nearest. In that state, with one unpaired electron and 66% of the atoms' spin on one Ni, it has 4 O at 1.96 to 2.18 Å, and one Te atom has moved 1.3 Å away from it.", "Where Ni has a partly filled d or f shell, its levels are less sure, since its starting structures and spins come from semilocal functionals, and a hybrid too can misplace such a shell. At a charge of −2 the search's last stage found a form 0.3 eV lower in PBEsol. It isn't counted, since it moved atoms too far out for this cell, may have distorted the crystal as a whole, or didn't settle in r²SCAN, so such a state isn't ruled out, and the energy and levels at that charge may be off by as much. That near the valence-band top, and at so high a charge, (+4/+3) and (+3/+2) may not lie in the gap at all, given the error of the correction for the cell's size. That near the conduction-band bottom, and at so high a charge, (−2/−3) may not lie in the gap at all, given the error of the correction for the cell's size. The search stops at a charge of −3, though the defect may have room for more electrons. So a level may be missing where the Fermi level is high. Runs beyond it were made, but some didn't settle or moved atoms too far out for this cell.", "The charge +3 is stable by only 0.08 eV, which is within this method's error, so it may not be stable at all. In the study in r²SCAN, the last hole at a charge of +4 and +3 is bound hardly more deeply, if at all, than one that traps itself in the perfect crystal, which gains 0.35 eV with its self-interaction avoided. So it may belong or pass to the host, and those charges may not be stable. In our tests on oxides of Zn, Cd or main-group metals, DD-RSH-CAM's gap was usually wider than the measured one, in nine of them by 0.7 eV on average. So this gap may be too wide, and levels may lie nearer one edge or both than is given.", "The search can miss holes that are trapped on separate anions, and the hybrid was given a further start for them only where its notes say so, on one choice of atoms. So a state with several holes may lie lower than any here, by some tenths of an eV or more, which would move or add levels on the valence band's side."]}, "run_times": ["HSE06 single point, with a search for lower states, in our DFT code, 2 runs (48 to 49 atoms): 451 to 620 s each on 8 vCPUs (Intel Xeon).", "HSE06 relaxation, with a search for lower states, in our DFT code, 17 runs (48 to 49 atoms): 309 to 4,943 s each on 8 vCPUs (AMD EPYC, Intel Xeon).", "HSE06 band edges of the host in our DFT code (12 atoms): 13 s on 16 vCPUs (AMD EPYC).", "HSE06 relaxation of the host's own cell in our DFT code (12 atoms): 64 s on 8 vCPUs (Intel Xeon).", "HSE06 band edges of the host in our DFT code (12 atoms): 73 s on 8 vCPUs (Intel Xeon).", "DD-RSH-CAM single point, with a search for lower states, in our DFT code, 2 runs (48 to 49 atoms): 229 to 623 s each on 8 vCPUs (AMD EPYC, Intel Xeon).", "DD-RSH-CAM relaxation, with a search for lower states, in our DFT code, 16 runs (48 to 49 atoms): 555 to 11,161 s each on 8 vCPUs (AMD EPYC, Intel Xeon).", "DD-RSH-CAM band edges of the host in our DFT code (12 atoms): 32 s on 16 vCPUs (AMD EPYC).", "DD-RSH-CAM relaxation of the host's own cell in our DFT code (12 atoms): 380 s on 8 vCPUs (Intel Xeon).", "DD-RSH-CAM band edges of the host in our DFT code (12 atoms): 66 s on 8 vCPUs (AMD EPYC).", "HSE06 single point of a reference in our DFT code (1 atoms): 104 s on 8 vCPUs (AMD EPYC).", "r²SCAN single point, with a search for lower states, in our DFT code, 7 runs (48 to 49 atoms): 43 to 161 s each on 8 vCPUs (AMD EPYC, Intel Xeon).", "r²SCAN single point of a reference in our DFT code (1 atoms): 5 s on 8 vCPUs (AMD EPYC).", "G₀W₀ of the host in our DFT code (12 atoms): 9 s on 16 vCPUs (AMD EPYC).", "G₀W₀ of a doped supercell in our DFT code (49 atoms): 29 s on 16 vCPUs (AMD EPYC)."]}